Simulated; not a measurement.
{"formula": "Ba3(BO3)P", "space_group": "P6_3/mmc", "property": "infrared spectrum", "method": {"name": "r²SCAN, from the harmonic vibrations at Γ and the Born charges", "program": "dft", "known_error": "In our tests of r²SCAN on 200 measured infrared and Raman lines of 41 crystals, half of the frequencies were within 1.6% and nine in ten within 7%, soft ones worst, but no intensity was compared with a measurement."}, "notes": ["The lines are at their harmonic, transverse frequencies. Stability away from Γ wasn't calculated. Only some are described one by one, mostly the strongest. Intensities are areas, averaged over directions and for a mole of the formula as it's written. A relative one has the largest as 100, and is null where symmetry forbids the line. Brackets give the direction of the field that is absorbed. Only the main shares of the kinetic energy are given. A line with no motion named may still stretch bonds.", "The remaining notes are on the crystal's structure and ground state.", "The gap in r²SCAN is typically 20 to 30% too narrow, by our tests."], "structure": {"cell": {"a": 5.515, "c": 13.621}, "sites": [["Ba", "2b", 0, 0, 0.25], ["Ba", "4f", "1/3", "2/3", 0.599], ["B", "2c", "1/3", "2/3", 0.25], ["P", "2a", 0, 0, 0], ["O", "6h", 0.4786, 0.9572, 0.25]], "relaxed_in": "r²SCAN", "starting_structure": "a measured one from the Crystallography Open Database"}, "values": {"infrared_active_lines": 9, "strongest_line_cm-1": 1201, "its_intensity_km_per_mol": 3564, "total_intensity_km_per_mol": 6363, "highest_polar_longitudinal_frequency_cm-1": 1246, "lines": [{"frequency_cm-1": 47, "symmetry": "E2g", "relative_intensity": null, "raman_active": true, "kinetic_energy": "Ba 86%"}, {"frequency_cm-1": 139, "symmetry": "E1u (⊥ c)", "relative_intensity": 23, "raman_active": false, "kinetic_energy": "P 93%"}, {"frequency_cm-1": 147, "symmetry": "A2u (∥ c)", "relative_intensity": 22, "raman_active": false, "kinetic_energy": "P 51%, O 25%, Ba 17%"}, {"frequency_cm-1": 203, "symmetry": "E1u (⊥ c)", "relative_intensity": 22, "raman_active": false, "kinetic_energy": "O 68%, Ba 19%", "motion": "shifts BO₃ groups"}, {"frequency_cm-1": 575, "symmetry": "E1u (⊥ c)", "relative_intensity": 3, "raman_active": false, "kinetic_energy": "O 92%", "motion": "bends BO₃ groups"}, {"frequency_cm-1": 733, "symmetry": "A2u (∥ c)", "relative_intensity": 6, "raman_active": false, "kinetic_energy": "B 80%, O 20%", "motion": "bends BO₃ groups"}, {"frequency_cm-1": 1201, "symmetry": "E1u (⊥ c)", "relative_intensity": 100, "raman_active": false, "kinetic_energy": "B 76%, O 24%", "motion": "stretches B–O antisymmetrically"}, {"frequency_cm-1": 1202, "symmetry": "E2g", "relative_intensity": null, "raman_active": true, "kinetic_energy": "B 76%, O 24%", "motion": "stretches B–O antisymmetrically"}], "all_absorbing_lines_cm-1": [86, 104, 139, 147, 203, 214, 575, 733, 1201], "their_relative_intensities": [0, 1, 23, 22, 22, 1, 3, 6, 100]}, "ground_state": {"method": "r²SCAN", "program": "dft", "energy_above_hull_meV_per_atom": 0, "magnetic_order": "none"}, "notes_on_the_results": {"notes": ["By symmetry, the optical modes are 2A1g + 2E1g + 5E2g, seen in Raman spectra alone; 4A2u + 5E1u, seen in infrared spectra alone; and A2g + 4B1g + B1u + 3B2u + 3E2u, seen in neither.", "The Born charges, as means over directions and each element's atoms, are 2.54 for Ba, 2.35 for B, −3.02 for P and −2.32 for O."]}, "run_times": {"this_property": ["r²SCAN DFPT Γ-point phonons, permittivity and Born charges with their ground state (16 atoms, 50 k-points, 256-point k-mesh for the field's response in a reduced basis): 2.7 min on 16 vCPUs (AMD EPYC)."]}}